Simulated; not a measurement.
{"formula": "Ag2CdSnBr6", "space_group": "R3", "property": "refractive index and optical absorption", "method": {"name": "r²SCAN+rVV10 by independent particles, moved to HSE06's gap, without excitons, local fields, phonons or spin–orbit coupling", "program": "dft", "known_error": "In our tests on 54 crystals with direct gaps over 1.2 eV, it missed the refractive index measured below the gap by 3% on average, while Abbe numbers were about a quarter too high, and absorption near the edge was often only half the measured."}, "notes": ["The onsets share the error of HSE06's gap. In our tests on 80 compounds of Cu or Ag, HSE06 missed the measured gap by 0.35 eV on average, and was usually too narrow.", "Coordinates of k are in the reciprocal axes of the conventional cell.", "The remaining notes are on the crystal's structure and ground state.", "r²SCAN+rVV10 puts Cu's and Ag's filled d levels too high, so such a compound's gap is typically 1 to 2 eV too narrow, and can close."], "caution": "Some of these results are doubtful; see the notes after them.", "structure": {"cell": {"a": 7.12, "c": 19.647}, "sites": [["Ag", "3a", 0, 0, 0], ["Ag", "3a", 0, 0, 0.4914], ["Cd", "3a", 0, 0, 0.6825], ["Sn", "3a", 0, 0, 0.1859], ["Br", "9b", 0.0135, 0.6988, 0.5927], ["Br", "9b", 0.0085, 0.3345, 0.7548]], "relaxed_in": "r²SCAN+rVV10", "starting_structure": "a calculated one from the Alexandria database"}, "values": {"refractive_index_at_long_wavelengths": 2.21, "electronic_permittivity": 4.88, "refractive_index_at_589_nm": 2.33, "refractive_index_at_589_nm_by_polarisation": {"across c": 2.34, "along c": 2.33}, "birefringence_at_long_wavelengths": 0.006, "birefringence_at_589_nm": 0.01, "abbe_number": 12, "onset_of_direct_absorption_at_1_per_μm_eV": 3.32, "onset_above_band_gap_eV": 0.35, "onset_of_direct_absorption_at_10_per_μm_eV": 3.38, "direct_absorption_at_589_nm_per_μm": 0, "efficiency_of_an_ideal_solar_cell_0.5_μm_thick_by_direct_absorption_percent": 1.9}, "ground_state": {"method": "r²SCAN+rVV10", "program": "dft", "energy_above_hull_meV_per_atom": 42, "magnetic_order": "none"}, "notes_on_the_results": {"notes": ["Every transition is moved up by 0.64 eV, which makes the least direct gap 3.32 eV, as in HSE06. The band gap in HSE06 is 2.96 eV, and without phonons nothing is absorbed between the two.", "The transition across r²SCAN+rVV10's least direct gap, at a point near k = (0.46, −0.19, 0.46), is weak: its Kane energy 2|p|²/m is 0.40 eV, as a mean over polarisations (0.55 across c and 0.10 along c). The first transition at that point whose mean Kane energy is 1 eV or more lies 1.19 eV higher. But absorption is strong just above that gap, so the transition across the least direct gap doesn't describe the edge.", "The polarisations' onsets lie close together: their spread, from where one reaches 1 per μm to where all do, is 0.02 eV.", "Up to 10 eV, the mean ε₂, smoothed by 0.1 eV, has peaks of 5.2 at 4.8 eV and 5.6 at 5.8 eV.", "Sunlight (AM1.5G) offers 2.1 mA/cm² above the band gap of 2.96 eV, of which a film 500 nm thick on a mirror, with no reflection at its front, absorbs 0.8 by direct transitions. With only the radiative loss of a perfect absorber with that gap, a film's efficiency would be 1.9%. With so indirect a gap a real film also absorbs with a phonon's help, as silicon does, and could be far more efficient.", "Spin–orbit coupling, which is left out, narrows the least direct gap by 0.08 eV, and may move the onsets by as much."]}, "run_times": {"this_property": ["HSE06 single point with band energies (10 atoms, 50 k-points, bands at 4 k-points): 32 s on 16 vCPUs (Intel Xeon).", "r²SCAN+rVV10 single point with independent-particle optics (10 atoms, 4×4×4 k-mesh, 109 bands, k·p interpolation between the k-points): 56 s on 4 vCPUs (Intel Xeon).", "r²SCAN+rVV10 single point with independent-particle optics (10 atoms, 4×4×4 k-mesh, 1 k-point for the optics, 22 empty bands): 55 s on 4 vCPUs (Intel Xeon).", "Together these used 16 vCPU-minutes."]}}